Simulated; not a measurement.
{"formula": "C8H7CuO2S", "space_group": "Pc", "property": "Seebeck coefficient against doping and temperature", "of": {"carriers": "holes"}, "method": {"name": "Boltzmann equation at a constant relaxation time, on r²SCAN's bands with spin–orbit coupling and without rVV10", "program": "The DFT code and BoltzTraP2 26.3.1", "known_error": "In our only tests with gaps over 1 eV in r²SCAN, on three oxides and TiCoSb, whose gaps reach 2.2 eV, it fell short of all 14 measured coefficients, typically by a third. Our checks add no k-points between the lines that a note describes, so a value can occasionally be off by several times what they show, above all where many bands cross near an edge, as in a supercell."}, "notes": ["Each mass is that of one parabolic band with as many holes and the same conductivity or Seebeck coefficient.", "While one sign of carrier conducts, the coefficient depends on how the relaxation time changes with energy, and not on its length. The second set of values has scattering in proportion to the density of states, which in doped crystals missed measurements by more, nearly always falling short, and sometimes had the wrong sign.", "The highest power factor is sought among the dopings of 10¹⁷ to 10²¹ per cm³ that give the coefficient the carriers' own sign, and leave the Fermi level within 0.5 eV of the gap.", "Doping only moves the Fermi level in the static crystal's bands, which is crude at 10²¹ per cm³. Phonon drag and polarons are left out, and whether the crystal can be so doped or so heated isn't calculated.", "The remaining notes are on the crystal's structure and ground state.", "r²SCAN+rVV10 puts Cu's and Ag's filled d levels too high, so such a compound's gap is typically 0.6 to 1.1 eV too narrow, and can close."], "caution": "Some of these results are doubtful; see the notes after them.", "structure": {"cell": {"a": 3.854, "b": 19.069, "c": 6.259, "beta": 125.39}, "sites": [["Cu", "2a", 0.0205, 0.0213, 0.0108], ["H", "2a", 0.0019, 0.4349, -0.0034], ["H", "2a", 0.1183, 0.2447, 0.2334], ["H", "2a", 0.2067, 0.3063, 0.9194], ["H", "2a", 0.2166, 0.1196, 0.3698], ["H", "2a", 0.3374, 0.4658, 0.3279], ["H", "2a", 0.3027, 0.1809, 0.0571], ["H", "2a", 0.7758, 0.4638, 0.1631], ["C", "2a", 0.0458, 0.438, 0.1842], ["C", "2a", 0.1104, 0.3577, 0.4913], ["C", "2a", 0.1585, 0.2829, 0.5677], ["C", "2a", 0.1601, 0.2302, 0.4137], ["C", "2a", 0.208, 0.2652, 0.8002], ["C", "2a", 0.2129, 0.1606, 0.4896], ["C", "2a", 0.2602, 0.1956, 0.8765], ["C", "2a", 0.2657, 0.1432, 0.723], ["O", "2a", 0.0763, 0.3664, 0.2674], ["O", "2a", 0.1032, 0.4057, 0.6163], ["S", "2a", 0.3613, 0.0554, 0.8407]], "relaxed_in": "r²SCAN+rVV10", "starting_structure": "a measured one from the Crystallography Open Database"}, "values": {"net_doping_per_cm3": [1e+18, 1e+19, 1e+20, 1e+21], "seebeck_coefficient_microvolt_per_K": {"300 K": [496, 298, 105, null], "600 K": [555, 357, 160, null], "900 K": [588, 391, 194, null]}, "seebeck_coefficient_with_scattering_by_density_of_states_microvolt_per_K": {"300 K": [493, 295, 102, null], "600 K": [551, 352, 155, null], "900 K": [582, 385, 187, null]}, "seebeck_coefficient_by_axis_microvolt_per_K": {"best conducting": {"300 K": [496, 297, 105, null], "600 K": [555, 356, 160, null], "900 K": [588, 391, 193, null]}, "second": {"300 K": [497, 299, 107, null], "600 K": [558, 359, 163, null], "900 K": [588, 394, 197, null]}, "third": {"300 K": [406, 207, 19, null], "600 K": [462, 263, 63, null], "900 K": [390, 294, 93, null]}}, "conductivity_over_relaxation_time_1e18_per_ohm_m_s": {"300 K": [0.031, 0.31, 3.0, null], "600 K": [0.03, 0.3, 3.0, null], "900 K": [0.029, 0.29, 2.9, null]}, "conductivity_over_relaxation_time_by_axis_1e18_per_ohm_m_s": {"best conducting": {"300 K": [0.076, 0.76, 7.4, null], "600 K": [0.073, 0.73, 7.2, null], "900 K": [0.071, 0.71, 6.9, null]}, "second": {"300 K": [0.017, 0.17, 1.7, null], "600 K": [0.017, 0.17, 1.7, null], "900 K": [0.017, 0.17, 1.7, null]}, "third": {"300 K": [8.3e-05, 0.00075, 0.003, null], "600 K": [3.9e-05, 0.00037, 0.0021, null], "900 K": [2.6e-05, 0.00023, 0.0016, null]}}, "undoped_seebeck_coefficient_microvolt_per_K": {"600 K": 340, "900 K": 390}, "undoped_seebeck_coefficient_with_scattering_by_density_of_states_microvolt_per_K": {"600 K": 525, "900 K": 558}, "undoped_seebeck_coefficient_by_axis_microvolt_per_K": {"best conducting": {"600 K": 841, "900 K": 666}, "second": {"600 K": -467, "900 K": -152}, "third": {"600 K": null, "900 K": null}}, "undoped_conductivity_over_relaxation_time_1e18_per_ohm_m_s": {"600 K": 1.6e-05, "900 K": 0.0018}, "undoped_conductivity_over_relaxation_time_by_axis_1e18_per_ohm_m_s": {"best conducting": {"600 K": 3e-05, "900 K": 0.0036}, "second": {"600 K": 1.8e-05, "900 K": 0.0017}, "third": {"600 K": null, "900 K": null}}, "undoped_carriers_of_each_sign_per_cm3": {"600 K": 350000000000000.0, "900 K": 4.5e+16}, "fermi_level_below_the_valence_band_top_eV": {"300 K": [-0.1, -0.03, 0.06, null], "600 K": [-0.23, -0.11, 0.04, null], "900 K": [-0.38, -0.2, 0.01, null]}, "conductivity_mass_in_electron_masses": {"300 K": [0.91, 0.91, 0.93, null], "600 K": [0.94, 0.94, 0.95, null], "900 K": [0.97, 0.97, 0.98, null]}, "seebeck_mass_in_electron_masses": {"300 K": [1.0, 1.0, 0.82, null], "600 K": [0.81, 0.8, 0.72, null], "900 K": [0.7, 0.7, 0.65, null]}, "highest_power_factor_over_relaxation_time_1e10_W_per_m_K2_s": {"300 K": 4.0, "600 K": 7.6, "900 K": 11}, "doping_at_that_power_factor_per_cm3": {"300 K": 4e+19, "600 K": 9e+19, "900 K": 1e+20}, "seebeck_coefficient_at_that_power_factor_microvolt_per_K": {"300 K": 170, "600 K": 170, "900 K": 171}, "gap_of_these_bands_eV": 1.31}, "ground_state": {"method": "r²SCAN+rVV10", "program": "dft", "energy_above_hull_meV_per_atom": 202, "magnetic_order": "none"}, "notes_on_the_results": {"notes": ["The bands have a gap of 1.31 eV, against a gap of 1.31 eV without spin–orbit coupling.", "The sums count the calculated bands' states within 1.2 eV of the band edges, with BoltzTraP2's limit on the Fermi function's argument (fd._FD_XMAX) set to 60. For the second set, our script finds the mean squared velocity at each energy in bins of 0.005 meV, on up to eight randomly shifted k-meshes.", "BoltzTraP2 interpolated the bands from 1,197 k-points that symmetry leaves distinct, and misses further points near the edges by about 1 meV. The crystal's lattice planes lie up to 19.1 Å apart, so each k-point near a band edge was put on a line of 16 across the zone, at right angles to those planes. As a check, the sums were repeated with lines of half as many, and with a Fourier series that is smoother from one line to the next, each time with other random shifts. That changes the given tables of Seebeck coefficients and conductivities by 3% or less, with a coefficient's size taken as at least 86 μV/K and at most 500. Any that it changes by over 5%, or doesn't give, is null, as is an axis's coefficient wherever its conductivity is. So is any mass or power factor that rests on one, or itself changes by over 10%, or whose best doping isn't settled.", "The undoped values hang on the gap, and the coefficient above all on the assumption that electrons and holes have the same relaxation time. At 600 and 900 K they hold only for a perfect crystal, since a real one's defects can outnumber so few carriers. At 300 K so few carriers cross the gap that they aren't given.", "A Seebeck coefficient is also null where the Fermi level would lie over 0.5 eV beyond the gap, which wasn't calculated.", "The values without an axis are for grains of all orientations side by side. In so low a symmetry the axes are the conductivity's principal ones, which are found anew at each doping and temperature. It can conduct under 5% as well along the third as it does at best, so the coefficient there is of little use, and a few carriers of the other sign can set it.", "The remaining notes are on the crystal's structure and ground state.", "Its volume ends 6% smaller than in the measured structure from which it began. The calculation leaves out thermal and zero-point expansion."]}, "run_times": {"this_property": ["r²SCAN single point (38 atoms, 24 k-points): 30 s on 4 vCPUs (AMD EPYC).", "r²SCAN single point (38 atoms, 96 k-points): 26 s on 16 vCPUs (AMD EPYC).", "r²SCAN single point with band energies (38 atoms, 24 k-points, bands at 75 k-points): 21 s on 16 vCPUs (AMD EPYC).", "r²SCAN single point with band energies (38 atoms, 24 k-points, bands at 5 k-points): 29 s on 4 vCPUs (AMD EPYC).", "r²SCAN+SOC single point with band energies, 3 runs (38 atoms, 24 k-points): from 92 s (bands at 94 k-points) to 2.8 min (bands at 118 k-points) on 16 vCPUs, summing to 6.2 min.", "r²SCAN+SOC single point with band energies, 4 runs (38 atoms, 24 k-points): from 5.5 min (bands at 242 k-points) to 9.0 min (bands at 243 k-points) on 16 vCPUs (Intel Xeon), summing to 26 min.", "BoltzTraP2, band interpolation and Boltzmann transport, 3 runs (38 atoms, 14 bands): from 13 s (665 irreducible k-points) to 80 s (1,197 irreducible k-points) on 4 vCPUs, summing to 2.6 min.", "Together these used 9.1 vCPU-hours."]}}